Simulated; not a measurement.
{"formula": "KAg2AsBr6", "space_group": "R3", "property": "effective masses", "method": {"name": "r²SCAN+rVV10 without spin–orbit coupling or phonons, as the bare bands' conductivity masses, averaged over each edge's carriers at 300 K", "program": "The DFT code and BoltzTraP2 26.3.1", "known_error": "In our tests against HSE06 with spin–orbit coupling, r²SCAN's mean masses were 8% off for the electrons of 12 semiconductors and 13% off for the holes of nine, which were mostly too light."}, "notes": ["A carrier's mass is the harmonic mean over directions.", "The distance to the next band is the least at one k-point, among the states within 0.1 eV of the edge.", "Coordinates of k are in the reciprocal axes of the conventional cell.", "The remaining notes are on the crystal's structure and ground state.", "r²SCAN+rVV10 puts Cu's and Ag's filled d levels too high, so such a compound's gap is typically 1 to 2 eV too narrow, and can close."], "caution": "The crystal's structure or ground state is in some doubt; see the notes after the results.", "structure": {"cell": {"a": 7.181, "c": 19.732}, "sites": [["K", "3a", 0, 0, 0], ["Ag", "3a", 0, 0, 0.1811], ["Ag", "3a", 0, 0, 0.7137], ["As", "3a", 0, 0, 0.5238], ["Br", "9b", 0.0149, 0.3518, 0.1116], ["Br", "9b", 0.0795, 0.7279, 0.2693]], "relaxed_in": "r²SCAN+rVV10", "starting_structure": "a calculated one from the Alexandria database"}, "values": {"electron_mass_mₑ": 0.92, "electron_masses_by_direction_mₑ": {"in the ab plane": 0.74, "along c": 1.8}, "electron_density_of_states_mass_mₑ": 0.99, "effective_density_of_conduction_states_at_300_K_per_cm3": 2.5e+19, "conduction_bottom_at": "Γ", "distance_to_the_next_conduction_band_eV": 0.36, "hole_mass_mₑ": 1.5, "hole_masses_by_direction_mₑ": {"in the ab plane": 1.8, "along c": 1.2}, "hole_density_of_states_mass_mₑ": 4.9, "effective_density_of_valence_states_at_300_K_per_cm3": 2.7e+20, "valence_top_at": "zone-boundary point k = (0, 0.5, 1)", "distance_to_the_next_valence_band_eV": 0.0}, "ground_state": {"method": "r²SCAN+rVV10", "program": "dft", "energy_above_hull_meV_per_atom": 56, "magnetic_order": "none"}, "notes_on_the_results": {"notes": ["The remaining notes are on the crystal's structure and ground state.", "The crystal's relaxation moved far from the starting structure."]}, "run_times": {"this_property": ["r²SCAN+rVV10 single point with band energies, 5 runs (10 atoms, 50 k-points): from 9 s (bands at 40 k-points) to 36 s (bands at 320 k-points) on 16 vCPUs (Intel Xeon), summing to 2.2 min.", "BoltzTraP2, band interpolation and Boltzmann transport (10 atoms, 4 bands, 553 irreducible k-points): 5 s on 4 vCPUs (Intel Xeon).", "Together these used 36 vCPU-minutes."]}}